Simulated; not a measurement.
{"material": "amorphous Hf₅₁Zr₄₀Sr₉ oxide", "nominal_atomic_percent": {"Hf": 17.53, "O": 65.64, "Sr": 3.09, "Zr": 13.75}, "how_its_cells_were_made": "The learned potential PET-MAD-S 1.6 cooled 6 melts of about 101 atoms (starting temperature 4200 to 4500 K) at 92 to 99 K/ps, with its pressure corrected to DFT's, to 45% of their starting temperature, and then to 300 K in a few ps. VASP, in r²SCAN+rVV10 without spin, then relaxed each glass's atoms and volume at 0 K. Springs kept the hot anions from pairing. So fast a quench leaves more disorder than a real glass has, and the composition may really crystallise or unmix.", "cell": "Number 3 of 6. One cell's values scatter about the glass's.", "atoms_in_the_cell": {"Hf": 17, "O": 65, "Sr": 3, "Zr": 14}, "structure": {"method": "A learned potential's quench, last relaxed in r²SCAN+rVV10 by our DFT code.", "cubic_cell_side_angstrom": 10.925, "positions_angstrom": {"Hf": [[7.26, 3.05, 4.57], [5.72, 8.21, 6.72], [10.51, 3.29, 4.71], [0.8, 0.11, 6.26], [5.12, 5.47, 5.16], [5.53, 3.18, 10.52], [6.94, 5.66, 8.26], [9.66, 9.62, 9.2], [5.83, 2.7, 7.23], [8.05, 2.3, 1.57], [1.26, 3.24, 8.37], [1.09, 7.02, 9.76], [3.72, 7.69, 1.81], [3.59, 5.57, 8.23], [8.71, 5.7, 3.51], [2.53, 8.39, 5.54], [6.92, 0.23, 9.47]], "O": [[1.19, 0.92, 1.57], [3.74, 9.9, 1.55], [3.99, 1.09, 3.59], [1.12, 3.98, 3.59], [4.34, 1.29, 6.53], [8.92, 3.43, 3.25], [9.55, 0.95, 1.83], [7.14, 3.9, 0.65], [9.73, 5.08, 5.1], [10.82, 8.02, 8.58], [6.08, 10.43, 3.19], [6.7, 1.33, 5.64], [2.16, 8.15, 0.26], [8.94, 8.42, 10.61], [6.61, 2.07, 2.93], [6.61, 1.27, 0.39], [7.45, 3.95, 6.54], [6.17, 9.5, 10.47], [5.31, 3.37, 5.24], [3.95, 6.92, 6.4], [1.8, 1.43, 7.47], [7.86, 9.83, 8.16], [5.37, 7.13, 8.5], [7.26, 6.25, 10.16], [2.25, 9.87, 7.08], [4.33, 9.39, 5.47], [9.33, 10.57, 4.55], [3.46, 5.12, 4.28], [1.5, 2.41, 10.21], [2.83, 7.86, 3.62], [4.27, 2.36, 0.98], [2.82, 7.44, 8.75], [0.3, 9.35, 1.95], [1.26, 6.84, 5.5], [10.27, 2.35, 8.94], [8.82, 0.41, 10.13], [8.6, 7.48, 4.29], [4.98, 9.78, 8.03], [2.65, 5.99, 1.81], [0.36, 10.5, 10.16], [1.52, 5.19, 9.1], [5.91, 7.33, 4.87], [10.13, 10.56, 7.27], [9.01, 5.0, 8.65], [10.69, 6.47, 2.83], [6.87, 5.01, 4.01], [6.88, 9.66, 5.64], [0.03, 3.52, 6.73], [6.77, 3.61, 8.93], [1.1, 9.75, 4.74], [3.18, 10.4, 9.91], [8.37, 6.27, 1.53], [5.28, 4.87, 7.23], [2.9, 3.88, 7.34], [5.76, 7.75, 2.32], [7.63, 1.5, 7.87], [9.65, 3.27, 0.48], [4.29, 4.58, 9.86], [8.16, 8.8, 2.0], [5.15, 1.58, 9.02], [9.04, 2.13, 5.66], [4.84, 7.33, 0.13], [0.65, 1.43, 4.64], [7.46, 7.07, 7.0], [10.56, 6.32, 0.09]], "Sr": [[9.88, 7.06, 6.43], [2.92, 2.84, 5.04], [2.27, 3.63, 1.2]], "Zr": [[1.89, 10.2, 0.63], [4.99, 0.69, 1.9], [5.16, 0.15, 4.93], [9.02, 3.15, 7.61], [10.79, 0.0, 3.2], [4.28, 8.58, 9.64], [6.91, 7.84, 0.53], [9.92, 7.84, 1.5], [8.87, 5.08, 10.77], [8.29, 0.08, 6.29], [10.63, 1.48, 10.81], [3.46, 0.34, 8.1], [1.64, 6.01, 3.64], [7.02, 8.64, 3.72]]}}, "density": {"method": "The volume that VASP's r²SCAN+rVV10 gave after the learned potential's quench.", "known_error": "It was 4% from the measured density (root mean square) in 45 oxide glasses and dense films.", "g_per_cm3": 7.15}, "thermal_conductivity": {"method": "Calculated by the harmonic theory of Allen and Feldman, in r²SCAN+rVV10 without spin, by our plane-wave PAW DFT code. That relaxed the cell's atoms again at its volume, to 0.003 eV/Å, and found its force constants by perturbation theory, at 500 eV and Γ. They were interpolated to 4×4×4 wavevectors, with the long-ranged forces of the Born charges. A mode's diffusivity sums its couplings to the others by the heat flux, and we gave that sum's delta function a Gaussian's standard deviation of 1.1 meV, which is four spacings of the lower half of the modes. The modes have Bose–Einstein statistics, and the structure is frozen at every temperature. Anharmonicity, the long free paths of sound waves, any electrons' heat and a film's interfaces are left out.", "known_error": "It usually reads low, and it failed its check on films. For about 55 bulk oxide glasses at room temperature, it gave a median 0.8 of the measured value, and 0.65 to 1.1 for eight in ten. About a quarter of those were measured as diffusivities, which we multiplied by our own heat capacities. For 19 oxide and nitride films the median was 0.8 too, but that range was 0.5 to 1.6, and it predicted the changes between one laboratory's films no better than assuming none. In–Zn and In–Ga–Zn oxides read 0.45 to 0.75, and no oxide of Hf or Zr could be checked. Other temperatures are nearly unchecked, and the cold values can be much lower still, as Si₃N₄'s was at 100 K.", "at_300_k_w_per_m_k": 0.835, "along_x_y_and_z_at_300_k_w_per_m_k": [0.825, 0.809, 0.872], "by_temperature_w_per_m_k": {"100 K": 0.41, "150 K": 0.572, "200 K": 0.691, "250 K": 0.775, "300 K": 0.835, "400 K": 0.91, "500 K": 0.95, "600 K": 0.975}}, "dielectric_response": {"method": "Perturbation theory in r²SCAN+rVV10 by our DFT code, on a shifted 2×2×2 mesh, with the ions' part from the harmonic modes at Γ. One soft mode can dominate that part in a cell.", "known_error": "These weren't themselves checked against measurements. In 356 oxide cells both constants were a median 2% above those of a method in VASP, whose static constant erred by about 25% against measured oxides. That one was 1.6 to 1.8 times too high for five of nine films with much La or Zr, and only 0.4 to 0.6 of the four highest measured constants, those of Nb₂O₅, SrTa₂O₆, LaLuO₃ and a bismuth borate.", "electronic_dielectric_constant": 4.25, "static_dielectric_constant": 19.4, "mean_born_charges_e": {"Hf": 4.87, "O": -2.51, "Sr": 2.73, "Zr": 5.15}}, "run_times": ["r²SCAN+rVV10 relaxation, perturbation theory with a field and Allen–Feldman sums in our DFT code (99 atoms): 747 s on 16 vCPUs (AMD EPYC)."]}